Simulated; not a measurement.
{"formula": "Pb9O4Br10", "space_group": "P4/n", "property": "surface energy and band edges", "of": {"face": "(1 0 0)", "termination": "Pb, with Br at 0.42 Å beneath it as cut"}, "method": {"name": "r²SCAN+rVV10 on a slab, with HSE06 for the band edges that are marked so", "program": "dft", "known_error": "In our tests on ten faces, ionisation energies were on average 0.4 eV off in HSE06 and 0.8 in r²SCAN, and up to 1.1 and 1.7 too low (MgO), and seven faces' affinities 0.3 and 0.4 eV off on average, and up to 0.9 and 1.2; the surface energy is untested."}, "notes": ["The cut parts a slightly buckled plane of atoms, and a face that ends in the whole plane can have very different values.", "The cut breaks 13.7 Pb–Br (2.89 to 3.48 Å) bonds per nm², besides 3.9 Pb–Br (3.56 to 3.62 Å) contacts, for the two new faces together.", "The slab is bare and stoichiometric. A learned potential (PET-OMat) chose its cut and starting positions, from which r²SCAN+rVV10 relaxed it, with its middle held. A reconstruction may have been missed.", "The remaining notes are on the crystal's structure and ground state.", "The gap in r²SCAN+rVV10 is typically 20 to 30% too narrow, by our tests.", "With spin–orbit coupling a gap in r²SCAN+rVV10 is usually too narrow, so it needn't be nearer the real one than the gap without."], "caution": "Some of these results are doubtful; see the notes after them.", "structure": {"origin_choice": 2, "cell": {"a": 12.263, "c": 8.308}, "sites": [["Pb", "2c", 0.25, 0.25, 0.2173], ["Pb", "8g", 0.0081, 0.6778, 0.1881], ["Pb", "8g", 0.1093, 0.6977, 0.6462], ["O", "8g", 0.1403, 0.7063, 0.3739], ["Br", "2a", 0.25, 0.75, 0], ["Br", "2c", 0.25, 0.25, 0.8821], ["Br", "8g", 0.0421, 0.1228, 0.1253], ["Br", "8g", 0.0657, 0.1283, 0.5806]], "relaxed_in": "r²SCAN+rVV10", "starting_structure": "a calculated one from the Materials Project", "slab": {"atoms": 92, "thickness_A": 24.5, "surface_cell": {"a": 8.31, "b": 12.26, "gamma": 90.0}}}, "values": {"surface_energy_J_per_m2": 0.4, "ionisation_energy_eV": 6.46, "electron_affinity_eV": 3.36, "ionisation_energy_hse06_eV": 6.8, "electron_affinity_hse06_eV": 3.18, "gap_at_face_eV": 3.1, "tensile_surface_stress_averaged_over_directions_N_per_m": 0.2, "outer_atoms_move_out_from_slab_middle_A": {"Pb": -0.33}}, "ground_state": {"method": "r²SCAN+rVV10", "program": "dft", "energy_above_hull_meV_per_atom": 0, "magnetic_order": "none"}, "notes_on_the_results": {"notes": ["Relaxing moves Br atoms by up to 4.2 Å, so the values are of a face that has rearranged, and may no longer end as it was cut.", "The values leave out spin–orbit coupling, which takes the crystal's gap from 3.10 to 2.54 eV, and can move both band edges.", "Another cut of this face gives 0.37 J/m², as the mean of its two sides.", "The remaining notes are on the crystal's structure and ground state.", "The ground state's band edges weren't searched for again with spin–orbit coupling, so its gap with that may be too wide."]}, "run_times": {"this_property": ["The learned potential PET-OMat, first guess at the structure, which DFT may not use (46 atoms): 12 s on 4 vCPUs (AMD EPYC).", "The learned potential PET-OMat, screening and relaxations of candidate slabs, 4 runs: from 2.9 min (at most 128 atoms, 1 face) to 14 min (at most 200 atoms, 8 faces) on 16 vCPUs (AMD EPYC), summing to 28 min.", "r²SCAN+rVV10 relaxation in a fixed cell, 12 runs (cell with vacuum): from 74 s (92 atoms, 2 k-points, 10 steps) to 6.4 min (138 atoms, 2 k-points, 9 steps) on 16 vCPUs, summing to 32 min.", "r²SCAN+rVV10 single point, 26 runs: from 10 s (46 atoms, 2 k-points, cell with vacuum) to 9.1 min (138 atoms, 28 k-points, cell with vacuum) on 16 vCPUs, summing to 42 min.", "r²SCAN+rVV10 single point with band energies, 7 runs: from 13 s (46 atoms, 8 k-points, bands at 1 k-point) to 6.4 min (92 atoms, 6 k-points, bands at 17 k-points, cell with vacuum) on 16 vCPUs, summing to 26 min.", "HSE06 single point with band energies (46 atoms, 4 k-points, bands at 2 k-points): 49 s on 32 vCPUs (Intel Xeon).", "HSE06 single point, 6 runs (cell with vacuum): from 48 s (46 atoms, 2 k-points) to 7.3 min (92 atoms, 2 k-points) on 16 vCPUs, summing to 16 min.", "Together these used 39 vCPU-hours.", "These runs were for 7 cuts of its faces together."]}}